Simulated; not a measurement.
{"formula": "RbPb2IO6", "space_group": "P2_1/c", "property": "effective masses", "method": {"name": "r²SCAN without spin–orbit coupling or phonons, as the bare bands' conductivity masses, averaged over each edge's carriers at 300 K", "program": "The DFT code and BoltzTraP2 26.3.1", "known_error": "In our tests against HSE06 with spin–orbit coupling, r²SCAN's mean masses were 8% off for the electrons of 12 semiconductors and 13% off for the holes of nine, which were mostly too light."}, "notes": ["A carrier's mass is the harmonic mean over directions.", "The distance to the next band is the least at one k-point, among the states within 0.1 eV of the edge.", "Spin–orbit coupling on its heavy atoms can change the masses markedly.", "Coordinates of k are in the reciprocal axes of the conventional cell.", "The remaining notes are on the crystal's structure and ground state.", "The gap in r²SCAN is typically 20 to 30% too narrow, by our tests.", "With spin–orbit coupling a gap in r²SCAN is usually too narrow, so it needn't be nearer the real one than the gap without."], "values": {"electron_mass_mₑ": 1.1, "electron_masses_by_direction_mₑ": {"along b": 0.62, "at 2° from the normal to the ab plane": 0.98, "at 2° from a": 4.6}, "electron_density_of_states_mass_mₑ": 2.2, "effective_density_of_conduction_states_at_300_K_per_cm3": 8.2e+19, "conduction_bottom_at": "zone-boundary point k = (0.5, 0.5, −0.5)", "distance_to_the_next_conduction_band_eV": 0.0, "hole_mass_mₑ": 2.5, "hole_masses_by_direction_mₑ": {"at 6° from a": 1.4, "along b": 4.3, "at 6° from the normal to the ab plane": 4.6}, "hole_density_of_states_mass_mₑ": 3.0, "effective_density_of_valence_states_at_300_K_per_cm3": 1.3e+20, "valence_top_at": "Γ", "distance_to_the_next_valence_band_eV": 0.0}, "structure": {"cell": {"a": 5.67, "b": 6.925, "c": 10.217, "beta": 123.16}, "sites": [["Rb", "2a", 0, 0, 0], ["Pb", "4e", 0.2202, 0.0361, 0.727], ["I", "2d", 0.5, 0, 0.5], ["O", "4e", 0.2053, 0.1374, 0.4986], ["O", "4e", 0.2355, 0.6949, 0.8818], ["O", "4e", 0.4128, 0.1222, 0.3134]], "relaxed_in": "r²SCAN", "starting_structure": "a calculated one from the Alexandria database"}, "ground_state": {"method": "r²SCAN", "program": "dft", "energy_above_hull_meV_per_atom": 10, "magnetic_order": "none"}, "notes_on_the_results": {"notes": ["Two bands meet at the conduction bottom, to within 5 meV."]}, "run_times": {"this_property": ["r²SCAN single point with band energies, 6 runs (20 atoms, 36 k-points): from 16 s (bands at 54 k-points) to 46 s (bands at 320 k-points) on 16 vCPUs (Intel Xeon), summing to 2.7 min.", "BoltzTraP2, band interpolation and Boltzmann transport (20 atoms, 6 bands, 806 irreducible k-points): 26 s on 4 vCPUs (AMD EPYC).", "Together these used 45 vCPU-minutes."]}}